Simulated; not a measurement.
{"fragment": "HCOOH", "formula": "CH2O2", "covered_by": "(MeCp)*, 3 in the cell, or 1.9 a nm²", "abbreviations": {"MeCp": "methylcyclopentadienyl, C6H7"}, "face": "Ru(0001)", "about": "Part of a network of reactions for the thermal atomic layer deposition of Ru on itself. The slab was cut from the crystal at rev-vdW-DF2's lattice (a = 2.711, c = 4.276 Å), and is 6.4 Å thick, with its lowest 50% of atoms held. In rev-vdW-DF2's tests of this slab with Cl, CO and an adatom, a finer k-mesh than the energies' moved an energy of adsorption by up to 0.01 eV (0.5%), a wider cell (where the site was the same) by 0.01 eV (0.6%), and more held layers by 0.07 eV (3.3%), where the percentages are of those energies' mean size.", "method": "Plane-wave PAW DFT in our DFT code. rev-vdW-DF2 made the structures and vibrations, from starts that learned potentials proposed, and r²SCAN+rVV10, optB88-vdW and RPBE are single points on those structures. optB88-vdW is close kin to rev-vdW-DF2, so their agreement shows little. RPBE has no dispersion, so it binds large fragments too weakly, to the slab and to each other. A star marks what is adsorbed. Energies are electronic, with no zero-point energy unless they say so. PET-MAD ran with D3 dispersion. The slab is Ru100, with its lowest 50 atoms held, in a cell of 1.59 nm² by 25 Å, with a dipole correction. Its k-mesh is 2×2 shifted for structures and 3×3 shifted for energies, which are extrapolated from a Gaussian smearing of 0.2 eV. Each energy had a search for lower electronic states. rev-vdW-DF2's also tested for a magnet, and the other methods have spin only where it found one. In a bond or a structure the slab's atoms are marked (s) and the layer's (l), and z is from the slab's highest atom under the layer alone. Atoms count as bonded within 1.22 times the sum of their covalent radii plus 0.1 Å, and hollows of different stacking aren't told apart. Wavenumbers are with the slab held still, so by the reduced mass the stretch of a bond to one of its atoms is too low, by up to about half where that atom is much the lighter. The layer is held still too, so the stretch of a heavy atom's bond to one of its light atoms can be several times too low. The layer's copies are spectators, and whatever the equation names is added to them. Every structure has that same count, which stay whole on the slab but are arranged anew, and its energy is taken against the layer alone, as its own search arranged it, which needn't be the lowest way. What is added can squeeze the spectators into the rest of a small cell, which can cost more than on a wide face at this coverage. Only a metal atom that is added, bare or in a complex, may bond to spectators, and not if one of its ligands is their like. Any other bond to one counts as another species, and so as another step. Whether such a layer would form, or last at a process's temperature, isn't tested here.", "the_layer_alone_in_rev-vdW-DF2": {"copies_by_their_bonds": {"C to 1 Ru (×5)": 2, "C to 1 Ru (×4); C to 2 Ru": 1}}, "known_errors": ["Against 9 binding energies of H, O and small molecules on Ru, Rh and Ir, derived from measurements, the mean absolute error was 0.33 eV (29% of the mean size) in rev-vdW-DF2, 0.49 (43%) in r²SCAN+rVV10, 0.33 (29%) in optB88-vdW and 0.29 (25%) in RPBE. In rev-vdW-DF2, all of them were too strong. RPBE's error is mostly that of NH₃ and two alkanes, which it binds too weakly or not at all. In rev-vdW-DF2, 7 differences between them of over 0.2 eV (0.61 on average) were 25% off, and 100% had the right sign. So rev-vdW-DF2 missed our pass mark (0.2 eV and 25%, with differences under 50% off and 85% right in sign). Trends between faces are barely tested. No measured case had a halogen, a precursor or a large ligand, or was on Mo or a compound.", "That check is of clean faces. Among spectators only two values were checked, water's binding among O on Ru and CO's barrier to burning among O on Rh (with 0.44 of a layer, against the measured 0.5), and the mean absolute error was 0.18 eV (20% of the mean size) in rev-vdW-DF2, 0.33 (37%) in r²SCAN+rVV10, 0.18 (21%) in optB88-vdW and 0.27 (30%) in RPBE. These are too few for a pass.", "A lower arrangement may exist. A fragment that is no step's reactant has seldom had such a start.", "Of 161 random states and tops on covered faces, a search twice as long from another seed found one lower by over 0.1 eV for 29 (18%), by 1.12 eV at most, and only a higher one for 25. It found one for 1 of the 2 that had none.", "In 14 random cases with no spin in the narrower cells, VASP's r²SCAN+rVV10 gave the saddles' heights over their two ends within 0.008 eV of this program's on average (1.0% of their mean size), and 0.04 eV at worst."], "search": "The learned potential PET-MAD relaxed 73 starts, and then 32 changes to the lowest. Some were set aside, as it broke up (4 starts). Another learned potential relaxed the lowest again. DFT relaxed 4 of the proposed structures.", "reaction": "HCOOH(g) → HCOOH*", "its_energy_eV": {"covered": {"rev-vdW-DF2": -0.81, "r²SCAN+rVV10": -0.98, "optB88-vdW": -0.86, "RPBE": -0.03, "range": "0.95 eV, 142% of their mean size (0.17 eV without RPBE)", "signs": "too near zero to tell"}, "clean": {"rev-vdW-DF2": -0.84, "r²SCAN+rVV10": -1.02, "optB88-vdW": -0.86, "RPBE": -0.19}}, "rise_from_the_clean_face_eV": {"rev-vdW-DF2": 0.03, "r²SCAN+rVV10": 0.04, "optB88-vdW": 0.0, "RPBE": 0.16, "range": "0.16 eV, of values near zero (0.04 eV without RPBE)", "signs": "too near zero to tell"}, "in_rev-vdW-DF2": {"bonded": "O to 1 Ru", "bonded_on_the_clean_face": "O to 1 Ru", "bonds_to_the_slab_Å": {"O1–Ru(s)": [2.2]}, "own_bonds_Å": {"O1–C2": 1.24, "C2–H3": 1.1, "C2–O4": 1.31, "O4–H5": 1.04}, "bader_charge_e": -0.14, "bader_charges_e": {"O1": -1.15, "C2": 1.56, "H3": 0.08, "O4": -1.11, "H5": 0.48}, "work_function_eV": {"the_layer_alone": 3.84, "with_it": 3.64}, "wavenumbers_cm-1": "63 88 112 158 237 283 659 735 948 1146 1274 1350 1581 2368 2965", "to_the_nearest_spectators_Å": ["O1–H(l) 2.52", "O4–H(l) 3.05", "C2–H(l) 3.50"], "structure_Å": "O1 0.00 0.00 2.15; C2 -0.03 -0.86 3.04; H3 -0.03 -0.55 4.10; O4 -0.06 -2.16 2.89; H5 -0.03 -2.39 1.87; Ru(s) -0.01 -0.17 -0.04; H(l) 0.40 2.48 2.26; H(l) -2.18 -4.33 2.55; H(l) -3.43 -0.53 2.28"}, "notes": ["Some of the clean face's values are from a cell of another width."], "run_times": ["a search for a fragment's layers with the learned potential PET-MAD (217 atoms): 6,153 s on 16 vCPUs (AMD EPYC).", "anneals by molecular dynamics, and relaxations with a learned potential, and not DFT (139 atoms): 61 s on one shared H100.", "relaxations with a learned potential, and not DFT, 2 runs (139 to 144 atoms): 1 to 2 s each on one shared H100.", "rev-vdW-DF2 relaxation of a slab in our DFT code, 8 runs (139 to 144 atoms): 289 to 1,006 s each on 16 vCPUs (AMD EPYC, Intel Xeon).", "rev-vdW-DF2 single point on a slab in our DFT code, with a search for lower electronic states, 4 runs (139 to 144 atoms): 61 to 1,243 s each on 16 vCPUs (AMD EPYC).", "a search for a fragment's poses with the learned potential PET-MAD (105 atoms): 618 s on 16 vCPUs (AMD EPYC).", "a search for a fragment's poses among spectators with the learned potential PET-MAD (144 atoms): 817 s on 16 vCPUs (Intel Xeon).", "r²SCAN+rVV10 single point on a slab in our DFT code, with a search for lower electronic states, 2 runs (139 to 144 atoms): 323 to 630 s each on 16 vCPUs (AMD EPYC).", "optB88-vdW single point on a slab in our DFT code, with a search for lower electronic states, 2 runs (139 to 144 atoms): 117 to 263 s each on 16 vCPUs (AMD EPYC, Intel Xeon).", "RPBE single point on a slab in our DFT code, with a search for lower electronic states, 2 runs (139 to 144 atoms): 131 to 177 s each on 16 vCPUs (AMD EPYC, Intel Xeon).", "rev-vdW-DF2 force constants of an adsorbate by finite differences in our DFT code (144 atoms): 1,231 s on 16 vCPUs (AMD EPYC)."]}